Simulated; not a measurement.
{"formula": "NdCuSi", "space_group": "P6_3/mmc", "property": "optical response and colour of a metal", "method": {"name": "r²SCAN", "program": "our DFT code", "known_error": "In our tests on 21 metals, its reflectance near 633 nm missed the measured one by 4 percentage points in the median, but by 19 to 28 in copper, TiN and AuAl₂, and in an earlier test by 38 in VN."}, "notes": ["The spectrum is that of independent particles, without local fields or spin–orbit coupling. The free electrons' damping isn't calculated, but taken as 0.1 eV. The transitions between bands are smeared by 0.1 eV, and their lifetimes, which would smooth peaks and dips, are left out.", "A reflectance is a flat surface's at normal incidence, and the colour is that of its mirror reflection in daylight. They and ε are means over polarisations. The film is free-standing and has that mean ε, and the sunlight is AM1.5G. The sphere is far smaller than the wavelength, and a value for a range is a mean over photon energy. The dip is the lowest clear local minimum from 390 to 750 nm, and its place is only rough.", "r²SCAN puts the filled d bands of Cu too high, so any transitions from them begin too low, in a true metal by some tenths of an eV. The 4f electrons of Nd are held in the core, so every transition from or to them is missing.", "The lowest plasmon is taken as the first energy at which ε₁ rises through zero with an ε₂ under 2, or under 5 if that zero is sharp. The strongest peak of energy loss can lie far higher. Over 8 eV ε₁ often grazes zero, so the plasmon can be many eV wide, and another zero could have counted. Its energy hasn't been tested against measurement.", "The remaining notes are on the crystal's structure and ground state.", "Nd is calculated as trivalent, with its 4f electrons held in the core, so their moment and levels are left out. Its PAW file is pslibrary's, regenerated with an added f projector that was set by agreement with VASP."], "caution": "The crystal's structure or ground state is in some doubt; see the notes after the results.", "values": {"unscreened_plasma_energy_of_free_electrons_eV": 2.88, "least_unscreened_plasma_energy_over_polarisations_eV": 1.58, "polarisation_of_plasmon_and_onset": "across c", "lowest_plasmon_eV": 14.29, "interband_onset_eV": null, "reflectance_percent": {"450 nm": 30, "550 nm": 33, "633 nm": 47, "650 nm": 51}, "permittivity_at_633_nm": {"ε1": -1.9, "ε2": 9.3}, "dip_in_reflectance": {"wavelength_nm": 480, "reflectance_percent": 28}, "interband_ε2": {"0.5 eV": 21, "0.75 eV": 30, "1 eV": 47, "1.25 eV": 32, "1.5 eV": 19, "2 eV": 8.9, "3 eV": 9.1, "5 eV": 10}, "plasmonic_quality_−ε1/ε2_at_633_nm": 0.21, "colour_CIELAB": {"L*": 66, "a*": 12, "b*": 7, "C*": 13}, "sunlight_absorbed_by_an_opaque_piece_percent": 49, "daylight_through_a_10_nm_film_percent": 49, "width_of_hyperbolic_range_eV": 0.0, "absorption_of_a_small_sphere_in_water_um2_per_um3": {"400 to 700 nm": 19, "700 to 1350 nm": 6.1}, "mean_interband_ε2_from_800_to_2500_nm": 31}, "structure": {"cell": {"a": 4.162, "c": 8.121}, "sites": [["Nd", "2a", 0, 0, 0], ["Cu", "2c", "1/3", "2/3", 0.25], ["Si", "2d", "1/3", "2/3", 0.75]], "relaxed_in": "r²SCAN", "starting_structure": "a measured one from the Crystallography Open Database"}, "ground_state": {"method": "r²SCAN", "program": "our DFT code", "energy_above_hull_meV_per_atom": 0, "magnetic_order_without_4f_moments": "none"}, "notes_on_the_results": {"notes": ["The free electrons' plasma energy is 2.88 eV (3.4 across c and 1.6 along c). The plasmon is given for light polarised across c, where the crystal conducts best. That polarisation's ε₁ first rises through zero at 0.52 eV, but with an ε₂ of 34 that is too damped to count as a plasmon. The lowest zero that is sharp, or has little loss, is the plasmon at 14.29 eV.", "Up to 8 eV, the mean ε₂ of the transitions between bands has local peaks of 49 at 1.0 eV and 12 at 3.8 eV. For light polarised across c, the ε₂ of the transitions between bands is already over 1 at 0.3 eV, the lowest energy that is looked at, so no onset is given. A clear window, in which it stays under 1 just above the plasmon, is looked for only where the plasmon lies under 5 eV.", "At 633 nm, depending on the polarisation, it reflects 46% across c and 50% along c, a contrast of 3 points by the unrounded values.", "Between 0.5 and 5 eV, a small sphere of it in water absorbs with its most prominent peak at 1.99 eV, where its cross-section for each volume is 26 μm² per μm³ and ε is −2.0 + 6.4i for the polarisation that absorbs most. By 5 eV that cross-section has risen further, to 49. The sphere's plasmon needs ε₁ near −3.5 and a small ε₂.", "From 5.93 eV to 6.37 eV, ε₁ is negative for one polarisation and positive for another, and that is the widest of several such stretches. But to count as hyperbolic it has to be larger in size than ε₂ in both, and no such range is 0.05 eV wide. Within that stretch it comes nearest at 6.12 eV, where ε is −3.0 + 7.0i across c and 0.80 + 6.0i along c.", "The remaining notes are on the crystal's structure and ground state.", "Learned potentials relaxed some other structures of this formula and put them higher, and DFT didn't calculate them, so one may still be lower."]}, "run_times": {"this_property": ["Our DFT code, r²SCAN single point with independent-particle optics (6 atoms, 726 k-points, 46 empty bands): 10 min on 4 vCPUs (AMD EPYC)."]}}